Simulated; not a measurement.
{"formula": "Fe3F8·2H2O", "space_group": "P-1", "property": "relaxed structure and formation energy", "method": {"name": "r²SCAN+U (U = 2.5 eV on Fe)", "program": "dft", "known_error": "On oxides and halides with a U in our tests, it missed measured formation enthalpies by 0.03 eV per atom and volumes by 1% on average. Its competing phases and elements may have used any of our builds. Put on one zero, their energies agreed within 0.13 meV per atom in nine of ten, but about one magnetic run in fifty ended in another state."}, "notes": ["The hull is built from a list of measured and predicted phases of these elements, in the same method. Most of those were relaxed by a learned potential and then loosely by DFT, which in a few left the potential's cell as it was.", "The energies of the metals with a U, and of O₂, F₂ and Cl₂, each have a shift that is fitted to measured formation enthalpies.", "In our tests on fluorides of Cr and Co, the method favoured the metal's higher valence by about 0.2 eV per metal atom, which bears on the energy above the hull.", "The formation energy leaves out zero-point energy, which matters with so much hydrogen.", "A label such as Fe1 counts that element's sites, in the structure's order.", "The crystal's structure is within 0.1 Å of space group C2/m.", "The formation energy is relative to Fe's fitted energy, O₂'s fitted energy, H₂ molecules and F₂'s fitted energy.", "Our list of phases has no other structure of this formula, so none was compared.", "In our tests on five chlorides and bromides, the gap in r²SCAN with a U was up to 1.5 eV too narrow. We have tested no fluoride, whose gap may be several eV too narrow.", "r²SCAN+U can choose the wrong magnetic order, or give one to a crystal that really has none.", "With a U, an order of the d orbitals can distort a crystal far more than it really does."], "caution": "Some of these results are doubtful; see the notes after them.", "values": {"formation_energy_eV_per_atom": -2.085, "energy_above_hull_meV_per_atom": 0, "band_gap_eV": 0.75, "gap_is_direct": false, "least_direct_gap_eV": 0.76, "density_g_per_cm3": 3.19, "volume_Å3_per_atom": 10.88, "magnetic_order": "ferrimagnetic", "kind_of_order_is_decided_in_this_method": false, "net_moment_μB_per_formula_unit": 4.0, "dimensions_of_bonding": 3, "is_polar": false, "nearest_neighbours_Å": {"O–H": 0.97, "H–F": 1.82, "Fe–F": 1.93}, "neighbours": {"Fe1 and Fe2": "6 F at 1.93 to 1.94 Å [FeF₆ octahedron]", "Fe3": "4 F (2 at 2.07 and 2 at 2.10 Å) and 2 O at 2.10 Å [FeF₄O₂ octahedron]", "O": "2 H at 0.97 Å (107° apart) and 1 Fe at 2.10 Å", "H1 and H2": "1 O at 0.97 Å, facing 1 F at 1.82 to 1.85 Å (O–H···F 177 to 178°)", "F1 and F4": "1 H at 1.82 to 1.85 Å (bonded to another atom) and 2 Fe at 1.93 to 2.10 Å (Fe–F–Fe 141 to 142°)", "F2 and F3": "2 Fe at 1.93 to 1.94 Å (147 to 156° apart)"}, "shortest_distances_of_other_pairs_Å": {"Fe–Fe": 3.72}, "lowest_mixture_of_other_formulas": [{"formula": "FeF3·2H2O", "space_group": "P2_1/c", "share_of_atoms": 0.588, "formation_energy_eV_per_atom": -1.725, "structure_is_by_analogy": true}, {"formula": "FeF3", "space_group": "R-3c", "share_of_atoms": 0.235, "formation_energy_eV_per_atom": -2.638, "structure_is_from": "the Materials Project"}, {"formula": "FeF2", "space_group": "P4_2/mnm", "share_of_atoms": 0.176, "formation_energy_eV_per_atom": -2.537, "structure_is_from": "the Materials Project"}], "energy_above_that_mixture_meV_per_atom": -2}, "measured": ["Measured at an unlisted temperature, in space group C2/m: a = 7.612 Å, b = 7.500 Å, c = 7.469 Å and β = 118.38° (Herdtweck, Zeitschrift für anorganische und allgemeine Chemie 501, 131, 1983; COD 1535218). The relaxed volume is 1.4% smaller. The relaxed crystal is less symmetric than the measured one: its cell's shape differs by strains of up to 1.7%, and its atoms are displaced by up to 0.32 Å.", "Measured on Fe3H4O2F8 (C2/m): volume 11.03 Å³/atom (diffraction)."], "structure": {"cell": {"a": 5.297, "b": 5.3, "c": 7.389, "alpha": 71.39, "beta": 71.06, "gamma": 89.12}, "sites": [["Fe", "1a", 0, 0, 0], ["Fe", "1e", 0.5, 0.5, 0], ["Fe", "1f", 0.5, 0, 0.5], ["O", "2i", 0.2507, 0.7531, 0.4428], ["H", "2i", 0.1084, 0.8192, 0.3895], ["H", "2i", 0.3149, 0.6068, 0.3929], ["F", "2i", 0.1636, 0.0643, 0.7126], ["F", "2i", 0.1728, 0.6738, 0.0612], ["F", "2i", 0.3035, 0.1938, 0.0023], ["F", "2i", 0.4347, 0.3437, 0.2873]], "relaxed_in": "r²SCAN+U (U = 2.5 eV on Fe)", "before_relaxation": {"source": "a measured one from the Crystallography Open Database", "space_group": "C2/m", "cell": {"a": 7.612, "b": 7.5, "c": 7.469, "beta": 118.38}, "sites": [["Fe", "2a", 0, 0, 0], ["Fe", "4f", 0.25, 0.25, 0.5], ["O", "4i", 0.2563, 0, 0.9588], ["H", "8j", 0.206, 0.414, 0.069], ["F", "4h", 0, 0.2046, 0.5], ["F", "4i", 0.3196, 0, 0.5617], ["F", "8j", 0.1292, 0.2021, 0.2142]]}}, "notes_on_the_results": {"notes": ["DFT reaches this structure both by itself and after a learned potential has taken the relaxation's first steps. No distortion of lower symmetry was looked for, except any that an order of spins or orbitals brings, so the crystal may be unstable against one.", "The crystal's relaxation began in space group C2/m with 17 atoms in the primitive cell, and didn't keep that symmetry.", "Through their 6 F, Fe1 and Fe2 each share corners with 6 Fe (Fe–F–Fe 141 to 156°). Through its 2 O and 4 F, Fe3 shares corners with 4 Fe (Fe–F–Fe 141 to 142°).", "The magnetic order is undecided, since the lowest states are too close to rank with confidence.", "Occupations of the d shells' natural orbitals, out of 1 for each spin, with U = 2.5 eV on Fe: Fe3, majority 1.00 × 3, 0.99 × 2 and minority 0.97, 0.09, 0.07, 0.03, 0.02; Fe2, majority 0.99 × 5 and minority 0.20, 0.19, 0.10, 0.07 × 2; Fe1, majority 0.99 × 5 and minority 0.21, 0.19, 0.08 × 3.", "The electrons with a U may settle in several states, and this is the lowest that a search found in this cell. The orbitals with a U have less symmetry than the starting structure, and the atoms were free to follow.", "The band gap is indirect, from the zone-boundary point k = (0.5, −0.5, 0) to the zone-boundary point k = (0.5, 0, 0.5). Both edges of the gap belong to the minority spin. The least direct gap within one spin lies at the zone-boundary point k = (0.5, −0.5, 0). Here k is in the reciprocal axes of the conventional cell."]}, "run_times": {"relaxation_and_ground_state": ["r²SCAN+U single point, 7 runs (17 atoms, spin-polarised): from 7 s to 16 s (both of those: 36 k-points, light settings) on 4 vCPUs (AMD EPYC), summing to 78 s.", "r²SCAN+U single point, 16 runs (spin-polarised): from 8 s (17 atoms, 128 k-points, light settings) to 27 s (34 atoms, 120 k-points) on 16 vCPUs (AMD EPYC), summing to 4.0 min.", "r²SCAN+U search for the lowest filling of the orbitals, 3 runs (17 atoms, 18 k-points, spin-polarised, light settings): 12 to 61 s each on 4 vCPUs (AMD EPYC), summing to 2.2 min.", "r²SCAN+U relaxation, 4 runs (spin-polarised): from 9 s (17 atoms, 45 k-points, 7 steps) to 35 s (34 atoms, 64 k-points, 6 steps) on 16 vCPUs (AMD EPYC), summing to 88 s.", "r²SCAN+U single point (17 atoms, 128 k-points, light settings): 23 s on 4 vCPUs (AMD EPYC).", "r²SCAN+U single point with band energies, 2 runs (17 atoms, 240 k-points, spin-polarised): 27 s (bands at 81 k-points) and 45 s (bands at 367 k-points) on 16 vCPUs (AMD EPYC).", "Together these used 2.1 vCPU-hours."]}}